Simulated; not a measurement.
{"formula": "CuMg30MnO32", "space_group": "P4/mmm", "property": "electric field gradients and quadrupole couplings", "method": {"name": "r²SCAN+U (U = 1.7 eV on Mn)", "program": "dft", "known_error": "In our tests on 74 crystals, none a known magnet or with a U, 83 quadrupole couplings lay typically 10% from the measured ones, but small ones can be far off, and in four salts with nearly degenerate d orbitals Fe's Mössbauer splittings were mostly 1.6 to 3 times too large."}, "notes": ["The gradients are for atoms at rest. Vzz is the tensor's principal value of largest size. A coupling is the size of eQVzz/h, for the isotope's tabulated quadrupole moment Q (Stone, IAEA, INDC(NDS)-0833, 2021). A site's number counts its element's sites in the structure's order.", "The gradients are those of the magnetic state, whose order, uneven filling of the orbitals or slight distortion can give a site a gradient or an asymmetry that the structure's symmetry forbids. Where it makes a site's atoms differ, the largest is given. An NQR line leaves out the hyperfine field of that order, which would split it.", "The remaining notes are on the crystal's structure and ground state.", "r²SCAN binds monovalent Cu in oxides too weakly against divalent Cu and the metal, by about 0.1 eV for each Cu atom in our test against measurement. So it makes Cu₂O unstable against CuO and Cu, though the real one is stable.", "r²SCAN+U can choose the wrong magnetic order, or give one to a crystal that really has none."], "caution": "Some of these results are doubtful; see the notes after them.", "values": {"sites": {"Cu": {"Vzz_1e21_V_per_m2": 21.2, "asymmetry": 0.0, "Vzz_axis": "along c (towards a neighbouring O)", "isotope": "63Cu", "quadrupole_coupling_size_MHz": 113, "highest_NQR_line_MHz": 56.3}, "Mg1": {"Vzz_1e21_V_per_m2": 0.008, "asymmetry": 0.0, "isotope": "25Mg", "quadrupole_coupling_size_MHz": 0.038, "highest_NQR_line_MHz": 0.011}, "Mg2": {"Vzz_1e21_V_per_m2": -0.162, "asymmetry": 0.0, "isotope": "25Mg", "quadrupole_coupling_size_MHz": 0.781, "highest_NQR_line_MHz": 0.234}, "Mg3": {"Vzz_1e21_V_per_m2": 0.31, "asymmetry": 0.05, "isotope": "25Mg", "quadrupole_coupling_size_MHz": 1.51, "highest_NQR_line_MHz": 0.452}, "Mg4": {"Vzz_1e21_V_per_m2": -0.79, "asymmetry": 0.29, "isotope": "25Mg", "quadrupole_coupling_size_MHz": 3.79, "highest_NQR_line_MHz": 1.12}, "Mg5": {"Vzz_1e21_V_per_m2": 0.164, "asymmetry": 0.38, "isotope": "25Mg", "quadrupole_coupling_size_MHz": 0.788, "highest_NQR_line_MHz": 0.23}, "Mg6": {"Vzz_1e21_V_per_m2": -0.23, "asymmetry": 0.52, "isotope": "25Mg", "quadrupole_coupling_size_MHz": 1.12, "highest_NQR_line_MHz": 0.322}, "Mg7": {"Vzz_1e21_V_per_m2": 0.21, "asymmetry": 0.55, "isotope": "25Mg", "quadrupole_coupling_size_MHz": 1.0, "highest_NQR_line_MHz": 0.285}, "Mg8": {"Vzz_1e21_V_per_m2": -0.22, "asymmetry": 0.54, "isotope": "25Mg", "quadrupole_coupling_size_MHz": 1.07, "highest_NQR_line_MHz": 0.306}, "Mn": {"Vzz_1e21_V_per_m2": 3.81, "asymmetry": 0.0, "isotope": "55Mn", "quadrupole_coupling_size_MHz": 30.4, "highest_NQR_line_MHz": 9.13}, "O1": {"Vzz_1e21_V_per_m2": 5.82, "asymmetry": 0.0, "isotope": "17O", "quadrupole_coupling_size_MHz": 3.6, "highest_NQR_line_MHz": 1.08}, "O2": {"Vzz_1e21_V_per_m2": -0.21, "asymmetry": 0.0, "isotope": "17O", "quadrupole_coupling_size_MHz": 0.132, "highest_NQR_line_MHz": 0.04}, "O3": {"Vzz_1e21_V_per_m2": 0.26, "asymmetry": 0.6, "isotope": "17O", "quadrupole_coupling_size_MHz": 0.163, "highest_NQR_line_MHz": 0.046}, "O4": {"Vzz_1e21_V_per_m2": 1.47, "asymmetry": 0.19, "isotope": "17O", "quadrupole_coupling_size_MHz": 0.912, "highest_NQR_line_MHz": 0.272}, "O5": {"Vzz_1e21_V_per_m2": 0.92, "asymmetry": 0.11, "isotope": "17O", "quadrupole_coupling_size_MHz": 0.572, "highest_NQR_line_MHz": 0.171}, "O6": {"Vzz_1e21_V_per_m2": -0.139, "asymmetry": 0.56, "isotope": "17O", "quadrupole_coupling_size_MHz": 0.086, "highest_NQR_line_MHz": 0.024}, "O7": {"Vzz_1e21_V_per_m2": -0.052, "asymmetry": 0.85, "isotope": "17O", "quadrupole_coupling_size_MHz": 0.032, "highest_NQR_line_MHz": 0.009}, "O8": {"Vzz_1e21_V_per_m2": 0.134, "asymmetry": 0.8, "isotope": "17O", "quadrupole_coupling_size_MHz": 0.083, "highest_NQR_line_MHz": 0.023}}}, "structure": {"cell": {"a": 8.444, "c": 8.39}, "sites": [["Cu", "1a", 0, 0, 0], ["Mg", "1c", 0.5, 0.5, 0], ["Mg", "1d", 0.5, 0.5, 0.5], ["Mg", "2e", 0, 0.5, 0.5], ["Mg", "2f", 0, 0.5, 0], ["Mg", "4j", 0.2493, 0.2493, 0], ["Mg", "4k", 0.2509, 0.2509, 0.5], ["Mg", "8s", 0.2516, 0, 0.2473], ["Mg", "8t", 0.2501, 0.5, 0.2495], ["Mn", "1b", 0, 0, 0.5], ["O", "2g", 0, 0, 0.2436], ["O", "2h", 0.5, 0.5, 0.2503], ["O", "4i", 0, 0.5, 0.2507], ["O", "4l", 0.2578, 0, 0], ["O", "4m", 0.2539, 0, 0.5], ["O", "4n", 0.2509, 0.5, 0], ["O", "4o", 0.2505, 0.5, 0.5], ["O", "8r", 0.2494, 0.2494, 0.2502]], "relaxed_in": "r²SCAN+U (U = 1.7 eV on Mn)", "starting_structure": "a calculated one from the Materials Project"}, "ground_state": {"method": "r²SCAN+U", "program": "dft", "energy_above_hull_meV_per_atom": 17, "magnetic_order": "ferrimagnetic", "kind_of_order_is_decided_in_this_method": false}, "notes_on_the_results": {"notes": ["By Löwdin's projections, Cu's d orbitals hold 9.42 electrons, and dxy + dx²−y² − (dxz + dyz)/2 − dz² is +0.55, with z along the axis of Vzz. These counts move charge from anions to cations, so they compare only between sites with like neighbours, and to about 0.03 electron. A positive imbalance makes Vzz more positive, but uneven p orbitals, which aren't counted, often outweigh it.", "Where the asymmetry is near 1, Vzz's sign and axis say little.", "The remaining notes are on the crystal's structure and ground state.", "The magnetic order is undecided, since the lowest states are too close to rank with confidence.", "The crystal has moments on Cu, which has no U, and in our tests on such compounds the gap in r²SCAN+U was typically a third of HSE06's."]}, "run_times": {"this_property": ["r²SCAN+U single point with electric field gradients (64 atoms, 96 k-points, spin-polarised): 89 s on 16 vCPUs (Intel Xeon).", "r²SCAN+U single point (64 atoms, 96 k-points, spin-polarised): 2.1 min on 16 vCPUs (Intel Xeon).", "Together these used 57 vCPU-minutes."]}}